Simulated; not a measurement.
{"material": "amorphous As₂₀Se₆₀Te₂₀", "nominal_atomic_percent": {"As": 20.0, "Se": 60.0, "Te": 20.0}, "how_its_cells_were_made": "A learned potential (a NEP) cooled 6 melts of about 100 atoms (starting temperature 1200 K) at 0.7 K/ps, under 0.3 GPa, and another, PET-MAD, annealed them. VASP, in r²SCAN+rVV10 without spin, then relaxed each glass's atoms and volume at 0 K. The melts were cooled under a load, which was chosen to bring six trial glasses near their measured densities. So fast a quench leaves more disorder than a real glass has, and the composition may really crystallise or unmix.", "cell": "Number 1 of 6. One cell's values scatter about the glass's.", "atoms_in_the_cell": {"As": 20, "Se": 60, "Te": 20}, "structure": {"method": "A learned potential's quench, last relaxed in r²SCAN+rVV10 by our DFT code.", "cubic_cell_side_angstrom": 14.557, "positions_angstrom": {"As": [[11.82, 11.29, 11.37], [3.27, 9.97, 9.81], [14.46, 9.14, 2.09], [0.87, 1.03, 13.03], [1.88, 2.99, 10.27], [6.83, 2.8, 2.52], [2.49, 7.16, 11.92], [11.63, 6.54, 12.86], [10.38, 14.44, 12.8], [6.4, 14.05, 5.93], [2.87, 4.84, 0.31], [6.16, 7.93, 10.24], [0.04, 1.4, 5.4], [14.26, 5.48, 1.33], [0.63, 12.85, 10.56], [7.98, 6.68, 7.2], [4.55, 10.15, 13.87], [7.66, 3.64, 13.8], [6.44, 3.26, 6.12], [2.27, 11.95, 1.22]], "Se": [[0.86, 13.2, 12.92], [5.2, 10.01, 4.86], [8.1, 14.1, 9.95], [7.08, 4.63, 11.68], [6.04, 12.47, 7.74], [11.14, 7.36, 1.8], [9.54, 7.44, 9.81], [8.65, 8.2, 4.22], [10.02, 3.54, 13.45], [4.88, 12.37, 14.0], [2.47, 1.65, 5.04], [12.09, 9.28, 2.69], [5.31, 11.75, 3.2], [6.82, 8.88, 14.33], [5.6, 10.27, 10.47], [5.05, 4.31, 3.08], [11.52, 12.43, 13.54], [3.97, 6.8, 13.76], [14.18, 10.69, 11.15], [0.71, 4.6, 13.8], [8.19, 2.7, 4.51], [12.83, 6.28, 10.86], [3.17, 12.66, 3.39], [2.44, 8.21, 5.44], [3.95, 6.94, 10.01], [8.76, 13.61, 5.49], [0.43, 8.3, 8.87], [0.7, 9.73, 5.08], [12.22, 8.79, 13.56], [12.75, 3.08, 10.96], [3.36, 3.9, 11.9], [7.59, 4.38, 7.91], [2.72, 0.78, 10.49], [3.04, 3.44, 8.17], [2.08, 2.09, 1.68], [6.58, 1.31, 7.54], [14.39, 8.34, 14.31], [8.47, 10.88, 2.74], [11.08, 10.01, 6.77], [6.97, 13.17, 11.79], [2.93, 12.38, 9.87], [2.49, 9.61, 12.13], [3.02, 9.66, 1.13], [13.32, 0.86, 11.8], [0.19, 0.74, 7.72], [9.49, 7.52, 12.14], [1.87, 6.09, 2.17], [10.57, 2.8, 10.25], [11.95, 0.57, 6.95], [0.39, 0.69, 0.89], [5.96, 7.8, 7.85], [14.2, 3.79, 3.11], [9.46, 12.43, 8.94], [8.11, 14.24, 13.63], [0.1, 13.83, 4.24], [8.12, 5.51, 0.78], [5.5, 0.8, 2.88], [14.46, 11.49, 1.71], [7.04, 6.61, 4.97], [1.45, 6.11, 5.66]], "Te": [[2.85, 0.94, 7.55], [5.53, 2.67, 11.23], [10.69, 2.65, 7.56], [10.72, 5.77, 3.87], [1.12, 5.97, 8.22], [10.69, 1.44, 0.43], [8.43, 10.7, 0.15], [14.39, 10.98, 7.21], [5.97, 6.4, 1.79], [11.81, 13.19, 9.54], [11.71, 3.27, 3.22], [12.86, 12.31, 5.34], [4.25, 1.12, 0.7], [8.8, 13.56, 2.92], [11.46, 13.89, 2.66], [4.03, 11.32, 6.7], [12.09, 8.24, 9.23], [11.93, 6.8, 6.7], [8.66, 9.95, 6.12], [13.02, 4.42, 7.52]]}}, "density": {"method": "The volume that VASP's r²SCAN+rVV10 gave after the learned potential's quench.", "known_error": "It was about 4% under the measured density in 32 chalcogenide glasses and films.", "g_per_cm3": 4.73}, "thermal_conductivity": {"method": "Calculated by the harmonic theory of Allen and Feldman, in r²SCAN+rVV10 without spin, by our plane-wave PAW DFT code. That relaxed the cell's atoms again at its volume, to 0.003 eV/Å, and found its force constants by perturbation theory, at 300 eV and Γ. They were interpolated to 4×4×4 wavevectors. The long-ranged forces of the Born charges are left out in this cell, where the filled and empty levels at that k-point, which may be a defect's, lie within 0.5 eV, and the levels there are smeared by 0.05 eV. A mode's diffusivity sums its couplings to the others by the heat flux, and we gave that sum's delta function a Gaussian's standard deviation of 0.33 meV, which is four spacings of the lower half of the modes. The modes have Bose–Einstein statistics, and the structure is frozen at every temperature. Anharmonicity, the long free paths of sound waves, any electrons' heat and a film's interfaces are left out.", "known_error": "It usually reads low, and it failed its check on changes. For about 35 chalcogenide glasses and films at room temperature, it gave a median of about 0.75 of the measured value, and 0.6 to 1.15 for eight in ten. Most bulk selenides read about 0.7, as did Ge₂Sb₂Te₅, the best-measured film, while one laboratory's films and two Te-rich glasses mostly read high. It followed the changes among bulk Ge–Ga–Se glasses, but among like tellurides it did worse than assuming none. Other temperatures are unchecked, and many such glasses soften or crystallise below 600 K.", "at_300_k_w_per_m_k": 0.143, "along_x_y_and_z_at_300_k_w_per_m_k": [0.136, 0.158, 0.136], "by_temperature_w_per_m_k": {"100 K": 0.133, "150 K": 0.139, "200 K": 0.141, "250 K": 0.143, "300 K": 0.143, "400 K": 0.144, "500 K": 0.144, "600 K": 0.145}}, "run_times": ["r²SCAN+rVV10 relaxation, perturbation theory and Allen–Feldman sums in our DFT code (100 atoms): 1,060 s on 16 vCPUs (AMD EPYC)."]}